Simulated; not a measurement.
{"material": "amorphous Al₀.₆Sn₀.₄O₁.₀₃N₀.₄₄ on GaN", "family": "amorphous insulators on GaN and silicon carbide", "design": {"channel": "GaN", "host": "Al", "guest": "Sn", "share": 0.4, "nitrogen": 0.3}, "what": "one cell of amorphous Al₀.₆Sn₀.₄O₁.₀₃N₀.₄₄", "formula": "Al30Sn20N22O52", "method": "Quenched from the melt with the learned potential PET-MAD, which also gave the vibrations, and relaxed with its cell in r²SCAN (our DFT code). The gap with vibrations is from one snapshot, so its difference from the gap at rest is noisy. A gap is at Γ. It passes over one filled level for every 20 anions, and up to as many empty ones that are spread over fewer than ten atoms. The optical permittivity is from r²SCAN in VASP.", "check_against_measurements": {"summary": "Barriers for holes were compared with 18 photoemission values from three groups, mostly of simple oxides on GaN. A change of insulator within one group's values was 0.63 eV off, against 1.03 eV for predicting no change, but among the metal oxides alone it was hardly better than predicting no change. Barriers for electrons failed the same check (1.6 eV off, no better than no change), and oxynitrides, the interface's own dipole and the other properties are unchecked.", "properties": {"barrier for holes": {"bar": "missed, with an error in a change of 0.63 eV, where 0.5 was allowed and predicting no change gives 1.03", "least_change_taken_as_resolved": "0.65 eV"}}, "failed": {"barrier for electrons": "an error in a change of 1.63 eV, against a bar of 0.50 and 1.60 for predicting no change"}}, "caveats": ["By our own rule, a cell is partly crystallised if its cations' strongest Bragg peak is over half a perfect crystal's. Glassy ones have 0.15 to 0.4 of it, and some lie between.", "The hybrid's gaps of these glasses can miss those of real films by about 2 eV either way. Silica's is 9.9 eV against a measured 8.9 (Afanas'ev and Stesmans, 2000), and MgO's barriers on GaN are 2.3 eV for holes and 0.1 for electrons, against a measured 1.2 and 2.8 (Supardan and colleagues, 2019)."], "caution": "Some of these results are doubtful; see the notes after them.", "quench_ps": 13.8, "partly_crystallised": false, "density_g_cm3": 4.489, "optical_permittivity_zz": 4.109, "gap_ev": {"r2scan": 1.675, "hse06": 2.472, "dielectric_dependent_pbe0": 3.143, "dielectric_dependent_pbe0_with_vibrations": 3.061}, "cations": {"Al": {"anions_around": 4.333, "median_bond_angstrom": 1.821}, "Sn": {"anions_around": 4.65, "median_bond_angstrom": 2.076}}, "largest_force_left_ev_angstrom": 0.049, "structure_from_learned_potential": {"lattice_angstrom": [[11.702, 0.0, 0.0], [0.0, 11.702, 0.0], [0.0, 0.0, 11.702]], "sites_fractional": [["Al", 0.8509, 0.5622, 0.8173], ["Al", 0.5116, 0.9129, 0.2132], ["O", 0.6693, 0.566, 0.5982], ["Al", 0.2373, 0.1861, 0.8426], ["N", 0.9866, 0.2903, 0.1121], ["N", 0.3121, 0.5859, 0.1784], ["N", 0.6174, 0.6503, 0.8181], ["Sn", 0.7193, 0.7998, 0.84], ["Sn", 0.1699, 0.0409, 0.5647], ["N", 0.8723, 0.6217, 0.4625], ["Al", 0.1411, 0.5918, 0.1794], ["N", 0.6476, 0.2866, 0.662], ["Al", 0.0131, 0.2119, 0.2462], ["N", 0.1921, 0.1879, 0.1798], ["N", 0.981, 0.0752, 0.9192], ["N", 0.8106, 0.7476, 0.9837], ["Al", 0.3317, 0.7958, 0.5365], ["Sn", 0.7077, 0.1534, 0.2095], ["N", 0.396, 0.7665, 0.9317], ["Sn", 0.1843, 0.3162, 0.0561], ["O", 0.9748, 0.6075, 0.8899], ["O", 0.9663, 0.8748, 0.0946], ["O", 0.5851, 0.31, 0.4315], ["O", 0.2, 0.0467, 0.8079], ["Sn", 0.6278, 0.6044, 0.2358], ["Sn", 0.381, 0.7269, 0.0989], ["O", 0.0706, 0.7111, 0.2594], ["O", 0.1648, 0.9522, 0.0362], ["Al", 0.3048, 0.5854, 0.3434], ["O", 0.784, 0.0956, 0.4661], ["O", 0.9659, 0.0724, 0.2103], ["Al", 0.9873, 0.804, 0.7242], ["Al", 0.9225, 0.1629, 0.4743], ["O", 0.911, 0.4962, 0.2697], ["O", 0.1184, 0.4769, 0.073], ["Al", 0.5628, 0.9235, 0.6271], ["O", 0.3328, 0.3955, 0.0019], ["N", 0.8434, 0.7194, 0.7321], ["Al", 0.1068, 0.9731, 0.8973], ["Al", 0.9072, 0.3596, 0.6082], ["O", 0.0086, 0.4235, 0.5104], ["O", 0.7941, 0.0864, 0.0605], ["O", 0.344, 0.7308, 0.6669], ["Al", 0.2979, 0.2373, 0.3736], ["O", 0.3232, 0.7265, 0.396], ["Al", 0.432, 0.0136, 0.4394], ["O", 0.4394, 0.9028, 0.5426], ["Sn", 0.7696, 0.7039, 0.5721], ["O", 0.5457, 0.0796, 0.6388], ["O", 0.4996, 0.4518, 0.5932], ["N", 0.2142, 0.5324, 0.841], ["N", 0.3446, 0.2818, 0.7742], ["Sn", 0.642, 0.4482, 0.9952], ["Al", 0.4013, 0.4819, 0.1034], ["O", 0.1178, 0.2868, 0.8923], ["Al", 0.3639, 0.4453, 0.5293], ["O", 0.6332, 0.5011, 0.3668], ["O", 0.7617, 0.7176, 0.2502], ["O", 0.5368, 0.0987, 0.877], ["Al", 0.3294, 0.4267, 0.8446], ["Al", 0.0077, 0.9769, 0.3256], ["Al", 0.1175, 0.831, 0.1386], ["O", 0.5256, 0.4508, 0.1832], ["Al", 0.8902, 0.4708, 0.4168], ["N", 0.9322, 0.2067, 0.6257], ["Sn", 0.8598, 0.4153, 0.131], ["Al", 0.738, 0.3313, 0.7829], ["O", 0.4001, 0.9364, 0.3142], ["O", 0.7947, 0.391, 0.5053], ["O", 0.2803, 0.1726, 0.9868], ["O", 0.1619, 0.2186, 0.2963], ["N", 0.5432, 0.7519, 0.1751], ["O", 0.7323, 0.5411, 0.1099], ["O", 0.8564, 0.4251, 0.7347], ["N", 0.1059, 0.6954, 0.0498], ["O", 0.4959, 0.5566, 0.0063], ["N", 0.4375, 0.9772, 0.0862], ["O", 0.136, 0.9292, 0.2702], ["O", 0.3239, 0.113, 0.4506], ["O", 0.5569, 0.8701, 0.7659], ["Sn", 0.7206, 0.8243, 0.1115], ["Al", 0.6433, 0.4369, 0.5105], ["N", 0.679, 0.8514, 0.5415], ["Sn", 0.9145, 0.0752, 0.7381], ["Sn", 0.9183, 0.7179, 0.331], ["Sn", 0.4792, 0.9208, 0.921], ["O", 0.774, 0.9831, 0.7826], ["O", 0.2576, 0.3373, 0.477], ["O", 0.0297, 0.844, 0.8664], ["Sn", 0.9513, 0.2529, 0.9435], ["Sn", 0.6398, 0.1761, 0.5245], ["O", 0.9275, 0.2599, 0.3581], ["O", 0.9881, 0.9441, 0.6631], ["O", 0.0358, 0.0708, 0.4388], ["O", 0.5741, 0.0573, 0.4161], ["O", 0.1658, 0.5155, 0.3271], ["O", 0.8601, 0.4075, 0.9503], ["O", 0.6137, 0.3236, 0.8786], ["O", 0.806, 0.205, 0.8443], ["O", 0.4418, 0.5185, 0.7948], ["Al", 0.5046, 0.3849, 0.3215], ["Al", 0.2612, 0.8582, 0.3305], ["O", 0.225, 0.8917, 0.4803], ["N", 0.8944, 0.8834, 0.3662], ["Sn", 0.7029, 0.0687, 0.9142], ["N", 0.686, 0.5429, 0.8401], ["Al", 0.4716, 0.6418, 0.8798], ["O", 0.4093, 0.4875, 0.3887], ["Al", 0.9348, 0.0196, 0.0691], ["Al", 0.112, 0.5751, 0.9487], ["Sn", 0.7312, 0.9352, 0.3981], ["Al", 0.5663, 0.5368, 0.7059], ["N", 0.2439, 0.5383, 0.5531], ["N", 0.6459, 0.9101, 0.9705], ["O", 0.0841, 0.7195, 0.6566], ["O", 0.2694, 0.8174, 0.1823], ["O", 0.4036, 0.2805, 0.2815], ["Al", 0.9697, 0.7508, 0.9801], ["N", 0.6674, 0.954, 0.2302], ["Sn", 0.5069, 0.2242, 0.7566], ["O", 0.7138, 0.3187, 0.1042], ["Sn", 0.2144, 0.6251, 0.6958], ["Al", 0.1503, 0.4512, 0.4669], ["Sn", 0.2851, 0.0522, 0.1079]]}, "structure_after_r2scan": {"lattice_angstrom": [[11.589, 0.135, 0.033], [0.135, 11.621, 0.151], [0.033, 0.151, 11.881]], "sites_fractional": [["Al", 0.8582, 0.5527, 0.829], ["Al", 0.5116, 0.9102, 0.2094], ["O", 0.6666, 0.5703, 0.5957], ["Al", 0.2374, 0.1857, 0.8464], ["N", 0.9866, 0.2896, 0.1085], ["N", 0.3129, 0.5857, 0.1761], ["N", 0.6178, 0.646, 0.8147], ["Sn", 0.7194, 0.7934, 0.8412], ["Sn", 0.1677, 0.0342, 0.5617], ["N", 0.8739, 0.6194, 0.4624], ["Al", 0.1413, 0.5917, 0.1796], ["N", 0.6472, 0.2827, 0.6646], ["Al", 0.0105, 0.213, 0.2454], ["N", 0.1975, 0.188, 0.1812], ["N", 0.9793, 0.0778, 0.9178], ["N", 0.8112, 0.741, 0.9842], ["Al", 0.3348, 0.7889, 0.5323], ["Sn", 0.7097, 0.1517, 0.2053], ["N", 0.3966, 0.7676, 0.9304], ["Sn", 0.1835, 0.3141, 0.0559], ["O", 0.9819, 0.6102, 0.8905], ["O", 0.9562, 0.874, 0.0974], ["O", 0.5821, 0.312, 0.4373], ["O", 0.2056, 0.0449, 0.8142], ["Sn", 0.6298, 0.6035, 0.2334], ["Sn", 0.381, 0.7296, 0.0966], ["O", 0.0681, 0.7116, 0.2571], ["O", 0.1529, 0.955, 0.0412], ["Al", 0.307, 0.5858, 0.3364], ["O", 0.783, 0.0967, 0.4688], ["O", 0.9614, 0.0744, 0.2102], ["Al", 0.9886, 0.8052, 0.7292], ["Al", 0.9203, 0.1653, 0.4738], ["O", 0.9085, 0.4964, 0.2685], ["O", 0.1194, 0.477, 0.0766], ["Al", 0.5597, 0.9218, 0.6273], ["O", 0.3359, 0.3918, 0.0066], ["N", 0.8472, 0.7187, 0.7337], ["Al", 0.1064, 0.9733, 0.8986], ["Al", 0.9082, 0.3613, 0.6083], ["O", 0.0078, 0.4196, 0.5059], ["O", 0.792, 0.0859, 0.0582], ["O", 0.356, 0.7171, 0.6596], ["Al", 0.2963, 0.2386, 0.3705], ["O", 0.3261, 0.7232, 0.3932], ["Al", 0.4313, 0.0107, 0.435], ["O", 0.439, 0.8997, 0.5399], ["Sn", 0.7754, 0.7029, 0.576], ["O", 0.539, 0.0794, 0.6387], ["O", 0.4983, 0.455, 0.5929], ["N", 0.221, 0.5368, 0.8476], ["N", 0.3427, 0.2835, 0.779], ["Sn", 0.644, 0.4471, 0.9927], ["Al", 0.4036, 0.4778, 0.1055], ["O", 0.1165, 0.2894, 0.893], ["Al", 0.3628, 0.4443, 0.5291], ["O", 0.6371, 0.5023, 0.3664], ["O", 0.7637, 0.7156, 0.2463], ["O", 0.5352, 0.0987, 0.8769], ["Al", 0.3335, 0.4252, 0.8506], ["Al", 0.0038, 0.9779, 0.3275], ["Al", 0.1115, 0.8293, 0.1431], ["O", 0.5287, 0.4524, 0.1877], ["Al", 0.8874, 0.4677, 0.4141], ["N", 0.9348, 0.207, 0.6222], ["Sn", 0.863, 0.4203, 0.129], ["Al", 0.7311, 0.3408, 0.7808], ["O", 0.4008, 0.9354, 0.3117], ["O", 0.7928, 0.3915, 0.508], ["O", 0.2771, 0.1697, 0.9895], ["O", 0.1599, 0.2201, 0.2932], ["N", 0.5429, 0.7509, 0.1731], ["O", 0.7308, 0.5418, 0.107], ["O", 0.86, 0.4245, 0.7341], ["N", 0.1072, 0.6975, 0.0514], ["O", 0.4949, 0.5529, 0.0051], ["N", 0.4331, 0.9698, 0.083], ["O", 0.1323, 0.9286, 0.2705], ["O", 0.3194, 0.1095, 0.4441], ["O", 0.5566, 0.8703, 0.7664], ["Sn", 0.7272, 0.827, 0.1093], ["Al", 0.6412, 0.4416, 0.5099], ["N", 0.6793, 0.8509, 0.5429], ["Sn", 0.9159, 0.0795, 0.7383], ["Sn", 0.9161, 0.718, 0.3315], ["Sn", 0.4798, 0.9224, 0.9191], ["O", 0.7729, 0.9926, 0.7781], ["O", 0.2602, 0.337, 0.4743], ["O", 0.0278, 0.8466, 0.8691], ["Sn", 0.9493, 0.2568, 0.9417], ["Sn", 0.6374, 0.175, 0.529], ["O", 0.9233, 0.2615, 0.355], ["O", 0.9904, 0.9465, 0.6659], ["O", 0.0341, 0.0695, 0.4377], ["O", 0.5737, 0.058, 0.4186], ["O", 0.1675, 0.5178, 0.3286], ["O", 0.8656, 0.4202, 0.9486], ["O", 0.6094, 0.3226, 0.8804], ["O", 0.8056, 0.2146, 0.8463], ["O", 0.4443, 0.5162, 0.796], ["Al", 0.5051, 0.3856, 0.3239], ["Al", 0.261, 0.857, 0.3293], ["O", 0.2239, 0.8863, 0.4773], ["N", 0.8912, 0.8837, 0.3687], ["Sn", 0.7051, 0.0707, 0.9113], ["N", 0.6904, 0.5381, 0.8403], ["Al", 0.47, 0.6396, 0.8788], ["O", 0.4104, 0.4887, 0.3907], ["Al", 0.937, 0.0227, 0.0693], ["Al", 0.1174, 0.5784, 0.9529], ["Sn", 0.7261, 0.9382, 0.3995], ["Al", 0.5591, 0.5453, 0.6991], ["N", 0.2385, 0.5331, 0.559], ["N", 0.6493, 0.9105, 0.9671], ["O", 0.0935, 0.7281, 0.6629], ["O", 0.267, 0.8171, 0.1831], ["O", 0.4041, 0.2847, 0.2813], ["Al", 0.9698, 0.7508, 0.9803], ["N", 0.6663, 0.9542, 0.2288], ["Sn", 0.5058, 0.2258, 0.7578], ["O", 0.721, 0.3188, 0.0998], ["Sn", 0.2187, 0.621, 0.6976], ["Al", 0.1497, 0.4524, 0.4677], ["Sn", 0.28, 0.0465, 0.1104]]}, "notes_on_the_results": {"known_limit": "Against 12 measured cases on GaN and SiC, ten of this method's conduction edges were within about 0.8 eV, as often high as low. MgO's was about 3 eV too low, and that of an oxide of Al and Ti 1.5 eV too high. So a change in the barrier for electrons between insulators was no better than predicting none. "}, "run_times": ["r²SCAN and HSE06 on the channel's crystal in our DFT code (4 atoms): 11 s on 16 vCPUs (Intel Xeon).", "melt, quench and vibrations of the glass with PET-MAD, 6 runs (124 atoms): 1,227 to 1,915 s each on 4 vCPUs (AMD EPYC, Intel Xeon).", "r²SCAN relaxation of the glass in our DFT code, 6 runs (124 atoms): 236 to 917 s each on 16 vCPUs (Intel Xeon).", "levels of the glass in our DFT code, once with HSE06 and twice with dielectric-dependent PBE0, 6 runs (124 atoms): 393 to 1,036 s each on 16 vCPUs (Intel Xeon).", "melt and quench of the insulator on the channel with PET-MAD, 10 runs (307 atoms): 857 to 1,522 s each on 16 vCPUs (AMD EPYC, Intel Xeon).", "r²SCAN relaxation of the stack in our DFT code, 10 runs (397 atoms): 455 to 1,430 s each on 16 vCPUs (Intel Xeon)."]}